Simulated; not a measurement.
{"formula": "BaVO2(PO4)", "space_group": "P2_1/c", "property": "band gap under pressure", "method": {"name": "r²SCAN, from cells of slightly less and more volume with the shape and atoms relaxed, at 0 K", "program": "dft", "known_error": "In our tests of r²SCAN on nine mostly stiff crystals without moments, the gap's dE/d ln V was on average 1.0 eV from the measured one and its dE/dP 7 meV per GPa, though a soft crystal's error per GPa can be many times that."}, "notes": ["The remaining notes are on the crystal's structure and ground state.", "In our tests on thirteen oxides of pentavalent V, the gap in r²SCAN was from 13% narrower than the measured one to 30% wider, and more often wider."], "caution": "Some of these results are doubtful; see the notes after them.", "values": {"gap_slope_with_pressure_meV_per_GPa": 13.8, "gap_slope_with_log_volume_eV": -0.94, "least_direct_gap_slope_with_log_volume_eV": -1.14, "hydrostatic_bulk_modulus_GPa": 68.5}, "structure": {"cell": {"a": 5.704, "b": 10.027, "c": 8.69, "beta": 91.11}, "sites": [["Ba", "4e", 0.1497, 0.1903, 0.0865], ["V", "4e", 0.3442, 0.5875, 0.0849], ["P", "4e", 0.3474, 0.6163, 0.7201], ["O", "4e", 0.0975, 0.6296, 0.1601], ["O", "4e", 0.1289, 0.5859, 0.6255], ["O", "4e", 0.2845, 0.6689, 0.884], ["O", "4e", 0.311, 0.0675, 0.516], ["O", "4e", 0.4862, 0.0181, 0.2339], ["O", "4e", 0.4936, 0.2238, 0.8515]], "relaxed_in": "r²SCAN", "starting_structure": "a measured one from the Crystallography Open Database"}, "ground_state": {"method": "r²SCAN", "program": "dft", "energy_above_hull_meV_per_atom": 0, "band_gap_eV": 2.8, "magnetic_order": "none"}, "notes_on_the_results": {"notes": ["With 2% less and more volume (steps of 0.02 in ln V), and the shape and atoms relaxed, the pressure changes by +1.44 and −1.30 GPa, which is a bulk modulus of 68.5 GPa. Each 1% of volume changes a by 0.69%, b by 0.16% and c by 0.16%, and the angles too.", "The r²SCAN gap changes by +20 meV when squeezed and by −18 meV when stretched, so dE/d ln V is −0.94 eV and dE/dP is 13.8 meV per GPa.", "The least direct gap changes by +24 meV when squeezed and by −22 meV when stretched, so its dE/d ln V is −1.14 eV and its dE/dP is 16.7 meV per GPa.", "A slope of under 1 eV in the volume is within the method's error, so even its sign is unsure."]}, "run_times": {"this_property": ["r²SCAN relaxation in a fixed cell, 7 runs (36 atoms, 84 k-points): from 25 s (2 steps) to 1.9 min (7 steps) on 16 vCPUs (AMD EPYC), summing to 6.8 min.", "r²SCAN single point with band energies, 3 runs (36 atoms, 24 k-points, bands at 73 k-points): 22 to 25 s each on 16 vCPUs (AMD EPYC), summing to 71 s.", "Together these used 2.1 vCPU-hours."]}}